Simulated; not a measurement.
{"formula": "CdZnS2", "space_group": "Pna2_1", "property": "point defect", "of": {"defect": "interstitial H"}, "method": {"name": "r²SCAN supercell at one k-point, searched from several starting structures in PBEsol, corrected for its size, and set against HSE06's band edges", "program": "VASP 6.6.1, with our DFT code for the band edges and the permittivity, and pydefect 0.10.1 for the correction", "known_error": "Hydrogen's levels were 0.07 eV from measured ones on average in eight semiconductors; formation energies were 0.5 eV off for Schottky and Frenkel pairs, nearly all in halides, and a like calculation of neutral oxygen vacancies was 0.8 eV off."}, "notes": ["Charges from +1 to −1 were calculated, in a supercell of 48 atoms whose images lie 9.5 Å apart. There, at one mean-value k-point, away from Γ, VASP relaxed twelve defect structures with PBEsol, and then, with r²SCAN, the best at each charge that the defect held. A relaxation stops, often at its first step in the second functional, once it is predicted to gain under 4 meV more in the first or 8 meV in the second, and that gain is counted. One that runs out of steps may have up to 50 meV left. The size correction (after Kumagai and Oba) uses a static permittivity of 8.6 to 9.2 by axis.", "H₂ is taken as no richer than at 1000 K and 1 bar, and all else is at 0 K. Steam and hydrogen's other gaseous compounds are counted only as solids at 0 K, so in a crystal that hydrogen reduces easily the true formation energy is higher.", "Only its likeliest places were calculated, so a lower one may have been missed. Only the nearest neighbours are listed, so longer bonds may be left out. HSE06 often makes so wide a gap too narrow, by a few tenths of an eV or, in the widest, by over 2 eV, so levels may lie further from one edge or both than is given, and one just inside the true gap may be missed. The edges' error also passes into the formation energies of charged states, and of those with a shallow or localised carrier.", "The remaining notes are on the crystal's structure and ground state.", "The gap in r²SCAN is typically 20 to 30% too narrow, by our tests."], "structure": {"cell": {"a": 6.866, "b": 7.988, "c": 6.5}, "sites": [["Cd", "4a", 0.0876, 0.1235, 0], ["Zn", "4a", 0.0781, 0.6261, -0.0003], ["S", "4a", 0.0678, 0.6115, 0.6402], ["S", "4a", 0.097, 0.1386, 0.6083]], "relaxed_in": "r²SCAN", "starting_structure": "a calculated one from the Alexandria database"}, "values": {"host_band_gap_eV": 2.69, "stable_charges": [1, -1], "transition_levels": [{"charges": "+1/-1", "above_valence_band_eV": 2.1, "below_conduction_band_eV": 0.59}], "formation_energy_with_fermi_level_at_valence_band_top_eV": {"+1": 0.23, "-1": 4.42}, "formation_energy_with_fermi_level_in_mid_gap_eV": 1.58, "growth_for_these_energies": {"favours_the_defect": "most", "chemical_potentials_from_elements_at_0_K_eV": {"H": -0.71}, "in_equilibrium_with": ["H₂ gas at 1000 K and 1 bar"]}}, "ground_state": {"method": "r²SCAN", "program": "our DFT code", "energy_above_hull_meV_per_atom": 6, "magnetic_order": "none"}, "notes_on_the_results": {"notes": ["Aligned by the mean electrostatic potential, HSE06's valence-band top lies 0.42 eV below r²SCAN's, and its conduction-band bottom 0.19 eV above r²SCAN's, whose gap is 2.07 eV with the supercell's settings. Unless it is said below, a deep level stays put while those edges move, so its depth changes by that edge's shift.", "The level (+1/−1) takes more than one electron at once (negative U), and there the charge 0 lies 0.40 eV higher with its electron self-trapped (and its self-interaction taken out).", "At a charge of +1, it has 1 S at 1.31 Å, and one Zn atom has moved 0.8 Å away from it. At a charge of −1, it has 1 Zn at 1.85 Å and 2 Cd at 2.11 to 2.16 Å.", "The following capture's numbers are only for information, and aren't settled, since one of its two states is never stable. At a charge of 0 the defect can capture a hole from the valence-band top, which frees 2.50 eV. The atoms then move, by 4.9 amu^½ Å in mass-weighted distance, and give 1.29 eV to phonons, so the emission peaks at 1.21 eV. Of that relaxation, 0.13 eV is the correction for the cell's size, mostly for the ions' polarisation beyond it. The motion and its forces are only those within the cell. By the forces that set off that motion, the phonons' mean energy is 143 meV, and so the Huang–Rhys factor is 9.0. That makes the band 1.01 eV wide at half its height in the cold, and 1.02 eV at 300 K. The two states' parabolas cross 0.28 eV up, which is the classical barrier to capture without light. Any error in HSE06's gap passes into these energies. This capture is at the level (+1/0), 2.50 eV above the valence-band top and 0.18 eV below the conduction-band bottom. That isn't among the levels above, since the state at a charge of 0 misses being stable by 0.40 eV where it comes nearest. In that state the electron traps itself. 35% of its orbital is on one S, with 23% on one Zn and 14% on one H nearby. The S's bond to H, of 1.31 Å, lengthens by 0.35 Å, its bond to Zn, of 2.39 Å, shortens by 0.08 Å, and its 2 bonds to Cd, of 2.61 Å, shorten by 0.09 Å. The S moves 0.25 Å relative to those neighbours.", "With the Fermi level at the valence-band top, the formation energy is 2.73 eV at a charge of 0. By these runs that charge is never stable."]}, "run_times": {"this_property": ["Our DFT code, r²SCAN single point (16 atoms, 36 k-points): 22 s on 4 vCPUs (AMD EPYC).", "Our DFT code, HSE06 single point (16 atoms, 36 k-points): 91 s on 16 vCPUs (AMD EPYC).", "Our DFT code, r²SCAN single point with band energies (16 atoms, 54 k-points, bands at 4 k-points): 28 s on 4 vCPUs (AMD EPYC).", "Our DFT code, r²SCAN DFPT Γ-point phonons, permittivity and Born charges with their ground state (16 atoms, 48 k-points, 150-point k-mesh for the density and further k-points of its own for the field's response): 2.8 min on 16 vCPUs (AMD EPYC).", "pydefect, finite-size charge corrections, 16 runs: 2 to 3 s each on 4 vCPUs (AMD EPYC), summing to 35 s.", "Its runs, timed or not, include those on the perfect crystal, and any on an element, but not those behind its hull of competing phases."]}}